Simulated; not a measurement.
{"formula": "Zr2SnC", "space_group": "P6_3/mmc", "property": "the elastic constants, and the bulk, shear and Young's moduli", "method": {"name": "small strains, starting from the crystal as relaxed in optB88-vdW", "program": "VASP 6.6.1", "run_in": "optB88-vdW", "as_run": ["VASP strained the relaxed crystal, in optB88-vdW."], "in_general": "The cell is strained slightly along each independent direction, its atoms are relaxed, and the elastic constants are read from the stresses, in the ground state's own method and magnetic order. The moduli are Hill's means for a dense polycrystal at 0 K. They say how a perfect crystal gives at first, and nothing of when it yields or breaks. Our DFT code, VASP or ABINIT gives the forces and stresses, and our own scripts fit the constants to them. Outside our DFT code they also relax the atoms, and they correct VASP's stress for its cutoff."}, "notes": ["VASP strained the relaxed crystal, in optB88-vdW."], "structure": {"cell": {"a": 3.385, "c": 14.61}, "sites": [["Zr", "4f", "1/3", "2/3", 0.5853], ["Sn", "2c", "1/3", "2/3", 0.25], ["C", "2a", 0, 0, 0]], "relaxed_in": "optB88-vdW", "starting_structure": "a calculated one from the Materials Project"}, "values": {"bulk_modulus_in_GPa": 132, "shear_modulus_in_GPa": 81, "Young's_modulus_in_GPa": 202}, "notes_on_the_results": {"notes": ["Elastic constants in GPa (atoms relaxed under strains of about 2%, x along a and y in the plane of a and b): C₁₁ = 229, C₁₂ = 69.7, C₁₃ = 88.5, C₃₃ = 237, C₄₄ = 90.0.", "A polycrystal, by Hill's mean: bulk modulus 132 GPa, shear modulus 81.3 GPa, Young's modulus 202 GPa, Poisson's ratio 0.24."]}, "run_times": {"this_calculation": ["The learned potential PET-OMat, finite-difference Hessian to precondition DFT's relaxation, 4 runs (8 atoms): 9 to 10 s each on 4 vCPUs (AMD EPYC), summing to 38 s.", "VASP, optB88-vdW relaxation in a fixed cell for the elastic constants, 4 runs (8 atoms, 2,000 k-points, 3 steps): 5.9 to 28 min each on 16 vCPUs, summing to 66 min.", "Together these used 18 vCPU-hours."]}}